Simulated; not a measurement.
{"formula": "Sb2O5", "space_group": "C2/c", "property": "relaxed structure and ground state", "method": {"name": "PBEsol", "program": "VASP 6.6.1", "in_general": "The crystal is relaxed with density functional theory in VASP, a plane-wave PAW code, using PBEsol, a GGA functional, with spin. DFT starts from a learned potential's guess (PET-MAD or PET-OMat) where that lies near the starting structure, and from the starting structure too where the guess goes far. A few collinear magnetic orders are tried wherever a moment survives, and the relaxation keeps the starting symmetry unless such an order lowers it. All this is at 0 K, for perfectly ordered crystals, without zero-point energy, spin–orbit coupling, a Hubbard U or long-range dispersion forces. VASP gives the energies, forces and stresses, and our own optimiser moves the atoms and the cell, with the stress corrected for the finite cutoff.", "caveats": ["This is the usual monoclinic Sb₂O₅. An early report has it as cubic."]}, "values": {"volume_Å3_per_atom": 11.66, "density_g_per_cm3": 6.58, "formation_energy_eV_per_atom": -1.299, "band_gap_eV": 0.68, "least_direct_gap_eV": 0.75, "magnetic_order": "none"}, "structure": {"cell": {"a": 12.728, "b": 4.832, "c": 5.464, "beta": 103.69}, "sites": [["Sb", "8f", 0.1379, 0.2393, 0.2806], ["O", "4e", 0, 0.4225, 0.25], ["O", "8f", 0.1012, 0.089, 0.9471], ["O", "8f", 0.2024, 0.4194, 0.6242]], "relaxed_in": "PBEsol", "starting_structure": "a measured one from the Crystallography Open Database", "before_relaxation": {"space_group": "C2/c", "cell": {"a": 12.646, "b": 4.782, "c": 5.425, "beta": 103.91}, "sites": [["Sb", "8f", 0.1378, 0.2409, 0.2798], ["O", "4e", 0, 0.4194, 0.25], ["O", "8f", 0.1029, 0.0853, 0.949], ["O", "8f", 0.2029, 0.4201, 0.6248]]}}, "measured": ["Measured at an unlisted temperature: a = 12.646 Å, b = 4.782 Å, c = 5.425 Å and β = 103.91° (Jansen, Acta Crystallographica B, 1979; COD 9011205). The relaxed volume is 2.5% larger. In the measured cell, the relaxed fractional coordinates put every atom within 0.03 Å of its measured place."], "notes_on_the_results": {"notes": ["Relaxed Sb₂O₅: space group C2/c, 14 atoms in the primitive cell, 11.66 Å³ per atom, 6.58 g/cm³", "Neighbours: Sb has 6 O at 1.91 to 2.12 Å [SbO₆ octahedron, uneven bonds, angles 77 to 96°]. O1 has 2 Sb at 1.94 Å (126° apart). O2 has 2 Sb at 1.91 and 1.94 Å (136° apart). O3 has 3 Sb (1 at 2.06, 1 at 2.11 and 1 at 2.12 Å). The shortest Sb–Sb distance is 3.27 Å.", "Formation energy: −1.299 eV per atom, from rhombohedral Sb (space group R-3m) and O₂ molecules.", "Magnetism: no moments survive from a start with parallel spins.", "Band gap (PBEsol): 0.68 eV, indirect, from a point near k = (0.27, 0, −0.16) to Γ. At their nearest, the two edges' k-points lie 0.20 Å⁻¹ apart. The least direct gap is 0.75 eV, at Γ. Here k is in the reciprocal axes of the conventional cell."]}, "run_times": {"this_calculation": ["VASP, PBEsol single point, 2 runs (14 atoms): 45 s (36 k-points, spin-polarised, light settings) and 66 s (120 k-points) on 16 vCPUs (AMD EPYC).", "The learned potential PET-OMat, finite-difference Hessian to precondition DFT's relaxation (14 atoms): 13 s on 4 vCPUs (AMD EPYC).", "VASP, PBEsol relaxation (14 atoms, 60 k-points, 3 steps): 2.2 min on 16 vCPUs (Intel Xeon).", "VASP, PBEsol single point with band energies (14 atoms, 120 k-points, bands at 241 k-points): 5.9 min on 16 vCPUs (AMD EPYC).", "Together these used 2.7 vCPU-hours."]}}